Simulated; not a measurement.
{"formula": "K2NaCuF6", "space_group": "Fm-3m", "property": "lattice thermal conductivity", "of": {"temperature_K": 600}, "method": {"name": "the phonons' Boltzmann equation with three-phonon, four-phonon and isotope scattering but none by spins, and wave-like tunnelling between branches, on forces from r²SCAN", "program": "The DFT code, phono3py 4.13 and FourPhonon 1.3, with our own scripts for the force constants", "known_error": "In our tests near 300 K, some in PBEsol, crystals that were too anharmonic for this method or had imaginary modes came out at 0.3 to 4 times the measured value."}, "notes": ["The crystal is taken as perfectly ordered, and any mixing of its elements on one kind of site, as in a solid solution, would usually lower the conductivity, and greatly if their masses differ widely.", "Wavevectors q are in the reciprocal axes of the conventional cell.", "The remaining notes are on the crystal's structure and ground state.", "r²SCAN can choose the wrong magnetic order, or give one to a crystal that really has none."], "caution": "Some of these results are doubtful; see the notes after them.", "structure": {"cell": {"a": 8.187}, "sites": [["K", "8c", 0.25, 0.25, 0.25], ["Na", "4a", 0, 0, 0], ["Cu", "4b", 0.5, 0.5, 0.5], ["F", "24e", 0.2695, 0, 0]], "relaxed_in": "r²SCAN", "starting_structure": "a calculated one from the Materials Project"}, "values": {"conductivity_W_per_m_K": null}, "ground_state": {"method": "r²SCAN", "program": "dft", "energy_above_hull_meV_per_atom": 0, "magnetic_order": "antiferromagnetic"}, "notes_on_the_results": {"notes": ["The conductivity isn't settled, since in displacements as large as thermal motion's at 600 K the cubic forces are 33.6% of the harmonic ones, and we trust force constants of the lattice at rest only up to 30%. The fitted force constants give no imaginary phonon.", "Its phonons' widths are on average 36.7% of their frequencies, counting none as over 100%, where we trust this perturbation theory only up to 8%. Without four-phonon scattering, whose calculated rates are unsure once they are so high, the mean width would be 13.4%. The solution itself came to 0.66 W/(m K), as a mean over directions. That and the figures below may be far off, and count as no values. In our tests, crystals that were too anharmonic mostly came out at 0.4 to 0.9 times their measured conductivities, but CuI at 4 times. The force constants were fitted to the forces in 26 randomly displaced supercells, with Born charges found by perturbation theory with PBEsol+U, on the crystal as relaxed in that, with a U of 7 eV on Cu.", "The forces are those of the antiferromagnetic state that was calculated, at 0 K. Its spins then have less symmetry than the crystal, so the fit averages the force constants over their domains, and misses the harmonic forces by 0.6%. Heat that the spins carry is left out, and so is their scattering of phonons. That scattering would lower the lattice's part, above all where the spins are disordered. In our test at 300 K, MnF₂, MnO and MnTe, and NiO and Fe₂O₃ with a U, came out at 0.7 to 1.4 times their measured conductivities, but Cr₂O₃ at 3.4 times.", "The heat capacity is 2.91 MJ/(m³ K). In displacements as large as classical thermal motion's, the cubic forces are 34% of the harmonic ones. The strongest bonds set that figure, which says little of a loosely held atom. Over all the modes, most of which carry little heat, the phonons' widths are on average 36.7% of their frequencies, and would be 13.4% without four-phonon scattering. Four-phonon collisions make 52% of the scattering of those that carry the heat.", "Half of the heat is carried by phonons below 67 cm⁻¹, and nine tenths below 290, in a spectrum that reaches 556 and whose widest gap runs from 320 to 418. Half is carried by free paths of over 0.99 nm, in modes that hold 0.77% of the heat capacity. Half is carried by phonons that are faster than 2.6 km/s, and half by those that live longer than 0.39 ps. These medians follow whichever modes still carry the heat, so more scattering can raise them.", "By frequency, in steps of 50 cm⁻¹ from zero, the shares of the heat are 40, 32, 5, 1, 4, 10 and 3%, with 5% above 350. By branch, counted from the lowest at each wavevector, the first 6 carry 19, 26, 10, 2, 2 and 15%, and the other 24 together 26%.", "These are the 8 modes with the largest shares of the heat on this mesh of 729 wavevectors, each with its number of equivalent wavevectors, its frequency, speed and lifetime, and their joint share: branch 2 at q = (1/9, 1/9, 1/9), ×8, 25 cm⁻¹, 3.2 km/s, 4.0 ps, 10.8%; branch 1 at q = (1/9, 1/9, 1/9), ×8, 25 cm⁻¹, 3.2 km/s, 4.0 ps, 10.8%; branch 6 at q = (1/3, 1/9, 1/9), ×24, 75 cm⁻¹, 4.3 km/s, 0.55 ps, 5.9%; branch 2 at q = (2/9, 2/9, 0), ×12, 44 cm⁻¹, 3.1 km/s, 1.4 ps, 4.3%; branch 1 at q = (2/9, 0, 0), ×6, 24 cm⁻¹, 2.6 km/s, 2.7 ps, 3.6%; branch 2 at q = (2/9, 0, 0), ×6, 24 cm⁻¹, 2.6 km/s, 2.7 ps, 3.6%; branch 3 at q = (1/9, 1/9, 1/9), ×8, 39 cm⁻¹, 4.8 km/s, 0.47 ps, 2.9%; branch 6 at q = (1/3, 1/3, 1/9), ×24, 91 cm⁻¹, 3.5 km/s, 0.43 ps, 2.8%. The modes nearest Γ also stand for the longer waves that the mesh misses, so their shares, and those of the lowest frequencies, depend on the mesh. The four-phonon rates are sampled at random, so the lifetime and share of a mode that is scattered mostly that way can be far off.", "It would be 74% higher without four-phonon scattering, the same with one isotope of each element, and the same by relaxation times, which treat every collision as resisting the flow. Tunnelling between modes gives 66% of it, or 0.44 W/(m K), which is left out of the shares of the heat above. Our own correction for the longest sound waves, which phono3py's mesh samples poorly, gives 5% of the conductivity. In grains of 100 nm, whose walls scatter every phonon, it is 0.65 W/(m K), or 98% as much. That includes 0.44 W/(m K) of tunnelling, which was calculated again with the walls' scattering added to the modes' widths. Of the heat in those grains, tunnelling aside, half is carried below 72 cm⁻¹ and nine tenths below 292, and the lowest three branches carry 54%. Tunnelling isn't calculated again for the mean values without four-phonon scattering and with one isotope of each element, but is held at 0.44 W/(m K).", "By the fitted force constants, the lowest optical mode at Γ is 39 cm⁻¹, with 100% of its kinetic energy on F; and the lowest mode of the waves that double the cell, at X, is 43 cm⁻¹, moving the atoms mostly across the wavevector, with 100% of its kinetic energy on F. Under 40 cm⁻¹ the fit can be off by tens of cm⁻¹, and can hide a weak instability. A mode can be low because its atoms are heavy, so these shares needn't show which atom is held most loosely.", "At 600 K its phonons are strongly damped. Heat then also shifts their frequencies, which is left out, and can change the value by a third or more.", "A separate calculation of its harmonic spectrum, by frozen waves, found no imaginary mode at its own wavevectors.", "The remaining notes are on the crystal's structure and ground state.", "Without a U, the gap in r²SCAN of a compound with moments on an open d shell can be several times too narrow."]}, "run_times": {"this_property": ["Drawing of randomly displaced supercells: 1 s on 4 vCPUs (AMD EPYC).", "r²SCAN single point, 30 runs (spin-polarised): from 18 s (60 atoms, 6 k-points) to 55 s (100 atoms, 2×2×2 k-mesh) on 16 vCPUs (AMD EPYC), summing to 16 min.", "PBEsol+U single point, 2 runs (20 atoms, spin-polarised): 10 s (36 k-points) and 19 s (150 k-points) on 4 vCPUs (AMD EPYC).", "PBEsol+U relaxation (20 atoms, 36 k-points, spin-polarised, 5 steps): 16 s on 4 vCPUs (AMD EPYC).", "PBEsol+U single point with band energies, 3 runs (20 atoms, 150 k-points, spin-polarised): from 7 s (bands at 18 k-points) to 26 s (bands at 55 k-points) on 16 vCPUs (AMD EPYC), summing to 50 s.", "PBEsol+U DFPT permittivity and Born charges with their ground state (20 atoms, 64 k-points, 64-point k-mesh for the field's response in a reduced basis, spin-polarised): 2.8 min on 16 vCPUs (AMD EPYC).", "phono3py and FourPhonon, phonon Boltzmann transport with three-phonon scattering and randomly sampled four-phonon processes, after a fit of force constants to given forces (10 atoms, 729 three-phonon q-points): 42 s on 16 vCPUs (Intel Xeon).", "Together these used 5.4 vCPU-hours."]}}